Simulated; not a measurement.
{"formula": "Zn2Ge3O8", "space_group": "P4_332", "property": "orbital make-up of the electronic states", "method": {"name": "r²SCAN, with Löwdin's projections of the states", "program": "our DFT code", "known_error": "In our tests on 61 crystals, our DFT code and VASP agreed within 0.05 eV on a centre and 1 point on a share nine times in ten, but another choice of orbitals often changes a share by 10 to 60% of itself, and typically moves a centre by 0.1 eV, or by 0.3 for an early metal's d and 0.7 for a metal's p."}, "notes": ["Our DFT code projects the states on free atoms' orbitals, made orthogonal by Löwdin's method, and our own script averages over energy, so counts and shares are approximate.", "A shell's centre is the mean energy of the middle 80% of its filled states, over all its element's atoms, and its marks are the means around their 10% and 90% points. Its count includes its share of the bonds, so a formally empty shell has one too.", "What a shell has below the lowest energy that is counted, as in the 2s bands of N, O and F, is left out, so its count can be short.", "In our tests against measurement (in arXiv:1505.05245 and arXiv:2007.11150), r²SCAN put the d states of Zn and Cd 1.6 to 3.2 eV too high.", "Energies are from the valence-band top, and states are counted down to −12 eV, or −17 for Zn 3d and Ge 4s. A shell may have gaps between its marks, so its centre is a mean and needn't be a level. Weight in a distant band can pull a mark far out, and the centre too.", "The shares of the highest filled and the lowest empty state are means over any states that are degenerate with them. Those within 0.3 eV can differ, since a flatter band nearby can outweigh that state.", "The remaining notes are on the crystal's structure and ground state.", "The gap in r²SCAN is typically 20 to 30% too narrow, by our tests."], "caution": "Some of these results are doubtful; see the notes after them.", "values": {"filled_shells": {"Zn 3d": {"electrons_per_atom": 9.9, "centre_eV": -3.86, "lower_mark_eV": -5.1, "upper_mark_eV": -1.7}, "Ge 4s": {"electrons_per_atom": 0.6, "centre_eV": -7.49, "lower_mark_eV": -8.1, "upper_mark_eV": -4.7}, "Ge 4p": {"electrons_per_atom": 0.9, "centre_eV": -4.35, "lower_mark_eV": -5.9, "upper_mark_eV": -2.1}, "O 2p": {"electrons_per_atom": 5.1, "centre_eV": -2.58, "lower_mark_eV": -6.4, "upper_mark_eV": -0.3}}, "shares_within_0.3_eV_of_the_valence_band_top_percent": {"O 2p": 90, "Zn 3d": 8, "the rest": 2}, "shares_within_0.3_eV_of_the_conduction_band_bottom_percent": {"Ge 4s": 28, "O 2p": 8, "Ge 4p": 1, "the rest": 63}, "shares_of_the_highest_filled_state_percent": {"O 2p": 90, "Zn 3d": 9, "the rest": 1}, "shares_of_the_lowest_empty_state_percent": {"Ge 4s": 28, "O 2p": 4, "the rest": 67}}, "structure": {"cell": {"a": 8.217}, "sites": [["Zn", "8c", 0.0027, 0.0027, 0.0027], ["Ge", "12d", 0.125, 0.3714, 0.8786], ["O", "8c", 0.3877, 0.3877, 0.3877], ["O", "24e", 0.0986, 0.1394, 0.3959]], "relaxed_in": "r²SCAN", "starting_structure": "a calculated one from the Materials Project"}, "ground_state": {"method": "r²SCAN", "program": "our DFT code", "energy_above_hull_meV_per_atom": 5, "magnetic_order": "none"}, "notes_on_the_results": {"notes": ["The rest of the states lies in shells that aren't named, such as most elements' outer s, or in no orbital, as between the atoms. At the conduction-band bottom it is so large that the named shells are a poor description. Most metals' empty p shells aren't projected on, so their neighbours' counts and shares take in part of that weight."]}, "run_times": {"this_property": ["Our DFT code, r²SCAN single point with density of states (52 atoms, 3×3×3 k-mesh, 7×7×7 k-mesh for the density of states): 63 s on 16 vCPUs (AMD EPYC)."]}}